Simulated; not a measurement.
{"formula": "NaBiW2O8", "space_group": "I-4", "property": "relaxed structure and formation energy", "method": {"name": "r²SCAN", "program": "dft", "known_error": "On oxides and halides in our tests, it missed measured formation enthalpies by 0.07 eV per atom and volumes by 1% on average. Its competing phases and elements may have used any of our builds. Put on one zero, their energies agreed within 0.13 meV per atom in nine of ten, but about one magnetic run in fifty ended in another state."}, "notes": ["A learned potential took the relaxation's first steps, and DFT finished it. No distortion of lower symmetry was looked for, except any that an order of spins or orbitals brings, so the crystal may be unstable against one.", "The values with spin–orbit coupling rest on a further run, with no atom moved. All the others leave it out. In our tests on four compounds of Pb, formation energies lay 0.12 eV per atom below measured enthalpies on average without the coupling, and 0.03 below with it.", "The hull is built from a list of measured and predicted phases of these elements, in the same method. Most of those were relaxed by a learned potential and then loosely by DFT, which in a few left the potential's cell as it was.", "In our tests the cohesive energies of 22 transition metals missed by 0.4 eV per atom on average, and a compound carries its elements' errors in proportion.", "Without spin–orbit coupling, which lowers free atoms of Tl, Pb, Bi and Po, the cohesive energy is too high.", "A label such as W1 counts that element's sites, in the structure's order.", "The formation energy is relative to bcc Na, rhombohedral Bi, bcc W and O₂ molecules.", "Our list of phases has no other structure of this formula, so none was compared.", "The relaxed crystal is itself among the listed phases, one from the Materials Project.", "With spin–orbit coupling a gap in r²SCAN is usually too narrow, so it needn't be nearer the real one than the gap without."], "structure": {"cell": {"a": 5.277, "c": 11.406}, "sites": [["Na", "2a", 0, 0, 0], ["Bi", "2c", 0, 0.5, 0.25], ["W", "2b", 0, 0, 0.5], ["W", "2d", 0, 0.5, 0.75], ["O", "8g", 0.1497, 0.238, 0.4123], ["O", "8g", 0.1572, 0.7395, 0.834]], "relaxed_in": "r²SCAN", "before_relaxation": {"source": "a calculated one from the Materials Project", "space_group": "I-4", "cell": {"a": 5.362, "c": 11.602}, "sites": [["Na", "2a", 0, 0, 0], ["Bi", "2c", 0, 0.5, 0.25], ["W", "2b", 0, 0, 0.5], ["W", "2d", 0, 0.5, 0.75], ["O", "8g", 0.1482, 0.2408, 0.4119], ["O", "8g", 0.1575, 0.7429, 0.8341]]}}, "values": {"formation_energy_eV_per_atom": -2.162, "energy_above_hull_meV_per_atom": 0, "cohesive_energy_eV_per_atom": 5.66, "band_gap_eV": 3.44, "gap_is_direct": false, "least_direct_gap_eV": 3.9, "density_g_per_cm3": 7.61, "volume_Å3_per_atom": 13.23, "magnetic_order": "none", "formation_energy_with_spin_orbit_eV_per_atom": -2.105, "band_gap_with_spin_orbit_eV": 2.92, "least_direct_gap_with_spin_orbit_eV": 3.29, "dimensions_of_bonding": 3, "is_polar": false, "nearest_neighbours_Å": {"W–O": 1.79, "Bi–O": 2.44, "Na–O": 2.48}, "neighbours": {"Na": "8 O (4 at 2.48 and 4 at 2.52 Å) [NaO₈ triangular dodecahedron]", "Bi": "8 O (4 at 2.44 and 4 at 2.47 Å) [BiO₈ triangular dodecahedron]", "W1": "4 O at 1.79 Å [WO₄ tetrahedron]", "W2": "4 O at 1.79 Å [WO₄ tetrahedron, angles 107 to 115°]", "O1": "1 W at 1.79 Å, 1 Bi at 2.44 Å and 1 Na at 2.52 Å", "O2": "1 W at 1.79 Å, 1 Bi at 2.47 Å and 1 Na at 2.48 Å"}, "shortest_distances_of_other_pairs_Å": {"Na–W": 3.73, "Bi–W": 3.73, "Na–Bi": 3.88, "W–W": 3.88}, "lowest_mixture_of_other_formulas": [{"formula": "Bi2W2O9", "space_group": "Pbcn", "share_of_atoms": 0.542, "formation_energy_eV_per_atom": -1.993, "structure_is_from": "the Materials Project"}, {"formula": "Na2W2O7", "space_group": "Cmce", "share_of_atoms": 0.458, "formation_energy_eV_per_atom": -2.338, "structure_is_from": "the Materials Project"}], "energy_above_that_mixture_meV_per_atom": -11}, "measured": ["Measured on NaBi(WO4)2 (alloy, I41/a): band gap 3.6 eV (10 K, optical transmission).", "Measured on NaBi(WO4)2 (alloy, I41/a): band gap 3.47 eV (optical absorption).", "Measured on NaBi(WO4)2 (alloy, I41/a): band gap 3.5 eV (300 K, optical transmission)."], "notes_on_the_results": {"notes": ["Through its 8 O, Na shares edges with 4 Bi, and corners with 8 W. Through its 8 O, Bi shares edges with 4 Na, and corners with 8 W. Through its 4 O, each W shares corners with 4 Na and 4 Bi.", "No moments survive from a start with parallel spins.", "The band gap is indirect, from the zone-boundary point k = (0.5, 0.5, 0.5) to a point near k = (0.49, 0.04, 0). The least direct gap lies at the zone-boundary point k = (0.5, 0, 0.5). Here k is in the reciprocal axes of the conventional cell.", "Without spin–orbit coupling, a wide gap in r²SCAN of an oxide of Bi is typically within about 10% of the measured edge of absorption."]}, "run_times": {"relaxation_and_ground_state": ["r²SCAN single point, 3 runs (12 atoms): from 8 s (36 k-points) to 22 s (75 k-points, spin-polarised) on 4 vCPUs (Intel Xeon), summing to 50 s.", "r²SCAN relaxation (12 atoms, 75 k-points, 5 steps): 17 s on 4 vCPUs (Intel Xeon).", "r²SCAN single point with band energies, 3 runs (12 atoms, 75 k-points): from 12 s (bands at 15 k-points) to 25 s (bands at 82 k-points) on 4 vCPUs (Intel Xeon), summing to 53 s.", "r²SCAN+SOC single point with band energies, 2 runs (12 atoms, 36 k-points): 11 s (bands at 11 k-points) and 14 s (with a search for the band edges over many further k-points) on 16 vCPUs (Intel Xeon).", "Together these used 15 vCPU-minutes."]}}